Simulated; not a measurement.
{"formula": "V2Co2Pt", "space_group": "P4/mbm", "property": "magnetic ground state among collinear orders", "method": {"name": "r²SCAN", "program": "dft", "known_error": "On metals of V to Ni other than oxides and halides in our tests, it told rightly whether a magnet has a net moment or is an antiferromagnet in 82 of 96, made strong magnets' net moments 14% too large on average, and gave moments to 13 of 22 that have no magnetic order. Its competing phases and elements may have used any of our builds. Put on one zero, their energies agreed within 0.13 meV per atom in nine of ten, but about one magnetic run in fifty ended in another state."}, "notes": ["The moments are spins alone, and a site's is that within a sphere whose radius is about 0.4 of its atom's shortest bond.", "The values with spin–orbit coupling rest on a further run, with no atom moved and the spins started along c. All the others leave it out.", "r²SCAN puts the magnetic metals Cr, Fe and Co too low in energy beside many of their compounds, so one that has been made can seem unstable, most of all where that element is among its competing phases.", "Plain r²SCAN's moments in the antiferromagnetic metals that we tested were about right where the measured ones are large, but 1 to 2 μB too high where those are about 2 μB or less. Plain r²SCAN also gives moments, small or large, to many metals that have no magnetic order."], "caution": "Some of these results are doubtful; see the notes after them.", "values": {"magnetic_order": "antiferromagnetic", "kind_of_order_is_decided_in_this_method": true, "net_moment_μB_per_formula_unit": 0.0, "site_moments_μB": {"Co": [0.69, -0.69]}, "with_spin_orbit": {"sizes_of_spin_moments_μB": {"Co": 0.69}}, "without_it_on_the_same_k_points": {"sizes_of_spin_moments_μB": {"Co": 0.7}}, "list_of_orders": [{"order": "the ground state's order (spins opposed in none of the Co–Co pairs at 2.43 Å, none at 3.67 Å and all at 3.70 Å)", "energy_meV_per_magnetic_atom": -3.2}, {"order": "Co opposed to V (spins opposed in all of the Co–V pairs at 2.34 Å, none of the Co–Co pairs at 2.43 Å, none at 3.67 Å, none at 3.70 Å and all of the Co–V pairs at 4.92 Å) (0.4 μB on V)", "energy_meV_per_magnetic_atom": 0}, {"order": "spins opposed in all of the Co–V pairs at 2.34 Å, half of the Co–Co pairs at 2.43 Å, half at 3.67 Å, half at 3.70 Å and 2/3 of the Co–V pairs at 4.92 Å (0.3 μB on only 3/4 of the V)", "energy_meV_per_magnetic_atom": 0.5}]}, "structure": {"cell": {"a": 6.658, "c": 2.76}, "sites": [["V", "4g", 0.1705, 0.6705, 0], ["Co", "4h", 0.3709, 0.8709, 0.5], ["Pt", "2b", 0, 0, 0.5]], "relaxed_in": "r²SCAN", "starting_structure": "a calculated one from the Alexandria database"}, "ground_state": {"method": "r²SCAN", "program": "dft", "energy_above_hull_meV_per_atom": 84}, "notes_on_the_results": {"notes": ["By their coarse meshes of k-points, the list's energies can be several meV off.", "Spins are parallel out to 3.68 Å, and opposed in all of the Co–Co pairs at 3.70 Å and in all at 4.61 Å. The spins form (100) layers 1.7 Å apart, two up and two down.", "This is the lowest state found from 47 collinear starts. The list's distances and energies, per Co, are from rougher runs with fewer k-points, on the structure relaxed from parallel spins. With the two compared states relaxed and with the full k-points, this state lies 3.7 meV per Co below the state that parallel spins led to. Some spins of a parallel start turned over by themselves, so there is no relaxed parallel state to compare with. The list leaves out further states, from +3.4 up."]}}